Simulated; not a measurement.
{"formula": "AcCoIO6", "space_group": "P312", "property": "effective masses", "method": {"name": "r²SCAN without spin–orbit coupling or phonons, as the bare bands' conductivity masses, averaged over each edge's carriers at 300 K", "program": "The DFT code and BoltzTraP2 26.3.1"}, "notes": ["A carrier's mass is the harmonic mean over directions.", "The distance to the next band is the least at one k-point, among the states within 0.1 eV of the edge.", "The masses are averaged over magnetic domains.", "The moments are held in their order, which a real crystal may have lost at 300 K. Another order, even of nearly the same energy, can halve or double a heavy mass.", "Values are capped at 50 mₑ. A heavier mass is only rough, and the interpolation's noise can make it far too light.", "The magnetic cell is 4 times as large as the crystal's primitive cell. That folds the bands, so the next band can be the same one, brought from another wavevector.", "The remaining notes are on the crystal's structure and ground state.", "r²SCAN can choose the wrong magnetic order, or give one to a crystal that really has none."], "caution": "Some of these results are doubtful; see the notes after them.", "structure": {"cell": {"a": 5.275, "c": 5.319}, "sites": [["Co", "1a", 0, 0, 0], ["Ac", "1d", "1/3", "2/3", 0.5], ["I", "1e", "2/3", "1/3", 0], ["O", "6l", 0.3599, 0.0553, 0.7958]], "relaxed_in": "r²SCAN", "starting_structure": "a calculated one from the Alexandria database"}, "values": {"electron_mass_mₑ": 1.7, "electron_masses_by_direction_mₑ": {"in the ab plane": 1.9, "along c": 1.5}, "electron_density_of_states_mass_mₑ": 1.3, "effective_density_of_conduction_states_at_300_K_per_cm3": 3.9e+19, "distance_to_the_next_conduction_band_of_its_spin_eV": 0.05, "hole_mass_mₑ": "over 50", "hole_masses_by_direction_mₑ": {"in the ab plane": "over 50", "along c": "over 50"}, "hole_density_of_states_mass_mₑ": 31, "effective_density_of_valence_states_at_300_K_per_cm3": 4.3e+21, "distance_to_the_next_valence_band_of_its_spin_eV": 0.0}, "ground_state": {"method": "r²SCAN", "program": "dft", "energy_above_hull_meV_per_atom": 22, "magnetic_order": "antiferromagnetic"}, "notes_on_the_results": {"notes": ["Holes: 98 mₑ in the ab plane and 260 along c, with a harmonic mean of 120. Their density-of-states mass, with all bands and valleys, is 30.9 mₑ. At the edge's own wavevector, the next band of its spin lies 0.02 eV lower. Among the states within 0.1 eV of the edge, that vertical distance falls to zero.", "The gap of these bands, 1.27 eV, is well under HSE06's, 2.98, but HSE06 can overstate the gaps of such compounds, so either may be the nearer.", "A check of the slopes at some points suggests that the interpolation makes the holes about 8% too heavy.", "The remaining notes are on the crystal's structure and ground state.", "In its magnetic order, a distortion strains the crystal by up to 0.4% and shifts atoms by up to 0.02 Å, which is averaged out in the structure that is given.", "Without a U, the gap in r²SCAN of a compound with moments on an open d shell can be several times too narrow."], "on_the_method": {"known_error": "We have no test on magnets or on bands as narrow as its holes', whose masses depend strongly on the functional, and whose real carriers often hop as small polarons."}}, "run_times": {"this_property": ["r²SCAN single point with band energies, 6 runs (36 atoms, 96 k-points, spin-polarised): from 3.7 min (bands at 1 k-point) to 19 min (bands at 320 k-points) on 16 vCPUs (Intel Xeon), summing to 55 min.", "BoltzTraP2, band interpolation and Boltzmann transport (36 atoms, 14 bands, 221 irreducible k-points): 6 s on 4 vCPUs (AMD EPYC).", "Together these used 15 vCPU-hours."]}}